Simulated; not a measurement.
{"formula": "PbSe", "space_group": "Fm-3m", "property": "surface energy and band edges", "of": {"face": "(2 1 0)", "termination": "half a plane of PbSe, with PbSe at 1.37 Å beneath it as cut"}, "method": {"name": "r²SCAN+rVV10 on a slab, with HSE06 for the band edges that are marked so", "program": "dft", "known_error": "In our tests on ten faces, ionisation energies were on average 0.4 eV off in HSE06 and 0.8 in r²SCAN, and up to 1.1 and 1.7 too low (MgO), and seven faces' affinities 0.3 and 0.4 eV off on average, and up to 0.9 and 1.2; the surface energy is untested."}, "notes": ["The cut leaves half of one plane on each side, and a face that ends in a whole plane can have very different values.", "The cut breaks 14.2 Pb–Se (3.07 Å) bonds per nm², for the two new faces together.", "The slab is bare and stoichiometric. A learned potential (PET-OMat) chose its cut and starting positions, from which r²SCAN+rVV10 relaxed it, with its middle held. A reconstruction may have been missed.", "The remaining notes are on the crystal's structure and ground state.", "Without spin–orbit coupling, the gap in r²SCAN+rVV10 of a compound of Pb, Bi or Po can be far wider than the real one, as it is in PbTe and Bi₂Te₃.", "With spin–orbit coupling a gap in r²SCAN+rVV10 is usually too narrow, so it needn't be nearer the real one than the gap without."], "caution": "Some of these results are doubtful; see the notes after them.", "values": {"surface_energy_J_per_m2": 0.49, "ionisation_energy_eV": 4.52, "electron_affinity_eV": 3.96, "ionisation_energy_hse06_eV": 4.58, "electron_affinity_hse06_eV": 3.86, "gap_at_face_eV": 0.57, "tensile_surface_stress_averaged_over_directions_N_per_m": 0.2, "outer_atoms_move_out_from_slab_middle_A": {"Pb": -0.19, "Se": -0.13}}, "measured": ["Measured on PbSe (Fm-3m): electron affinity 4.2 eV."], "structure": {"cell": {"a": 6.14}, "sites": [["Pb", "4a", 0, 0, 0], ["Se", "4b", 0.5, 0.5, 0.5]], "relaxed_in": "r²SCAN+rVV10", "starting_structure": "a measured one from the Crystallography Open Database", "slab": {"atoms": 60, "thickness_A": 20.6, "surface_cell": {"a": 6.14, "b": 13.73, "gamma": 90.0}}}, "ground_state": {"method": "r²SCAN+rVV10", "program": "dft", "energy_above_hull_meV_per_atom": 0, "magnetic_order": "none"}, "notes_on_the_results": {"notes": ["The values leave out spin–orbit coupling, which takes the crystal's gap from 0.57 to 0.00 eV, and can move both band edges. If it inverts the bands, the real face may have states that cross the gap.", "Another cut of this face gives 0.45 J/m².", "The remaining notes are on the crystal's structure and ground state.", "An estimate puts this formula's other structure higher. It rests on a stored DFT result in the DFT code's r²SCAN+rVV10."]}, "run_times": {"this_property": ["The learned potential PET-OMat, screening and relaxations of candidate slabs, 3 runs (at most 128 atoms): from 18 s (1 face) to 55 s (8 faces) on 16 vCPUs, summing to 1.7 min.", "r²SCAN+rVV10 relaxation in a fixed cell (10 atoms, 36 k-points, cell with vacuum, 3 steps): 53 s on 4 vCPUs (AMD EPYC).", "r²SCAN+rVV10 relaxation in a fixed cell, 7 runs (cell with vacuum): from 19 s (14 atoms, 36 k-points, 3 steps) to 21 min (60 atoms, 8 k-points, 5 steps) on 16 vCPUs (AMD EPYC), summing to 35 min.", "r²SCAN+rVV10 single point, 9 runs: from 5 s (2 atoms, 539 k-points) to 1.9 min (22 atoms, 9 k-points, cell with vacuum) on 4 vCPUs (AMD EPYC), summing to 5.0 min.", "r²SCAN+rVV10 single point, 7 runs (cell with vacuum): from 22 s (16 atoms, 28 k-points) to 4.5 min (60 atoms, 15 k-points) on 16 vCPUs, summing to 11 min.", "r²SCAN+rVV10 single point with band energies, 4 runs (cell with vacuum): from 9 s (14 atoms, 49 k-points, bands at 23 k-points) to 8.3 min (60 atoms, 15 k-points, bands at 14 k-points) on 16 vCPUs, summing to 11 min.", "r²SCAN+rVV10 single point with band energies, 2 runs (2 atoms, bands at 1 k-point): 3 s (6×6×6 k-mesh) and 4 s (7×7×7 k-mesh) on 4 vCPUs (AMD EPYC).", "HSE06 single point, 4 runs: from 4 s (2 atoms, 6×6×6 k-mesh) to 5.7 min (22 atoms, 9 k-points, cell with vacuum) on 16 vCPUs, summing to 9.8 min.", "HSE06 single point (44 atoms, 6 k-points, cell with vacuum): 95 min on 32 vCPUs (Intel Xeon).", "Together these used 69 vCPU-hours.", "These runs were for 4 cuts of its faces together."]}}